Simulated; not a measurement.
{"formula": "Nb7Ru", "space_group": "I4/mmm", "property": "plasma frequency and Fermi velocity", "method": {"name": "r²SCAN", "program": "The DFT code and BoltzTraP2 26.3.1", "known_error": "In our tests on 28 metals, its plasma frequencies missed the measured ones by 13% in the median and were mostly too high, most of all in the magnets Fe and FeSn, at 1.7 and 2.6 times the measured."}, "notes": ["BoltzTraP2 interpolated the bands from 851 irreducible k-points. The sums over the Fermi surface are at 300 K, without spin–orbit coupling. The plasma frequency is Drude's, unscreened. All electrons are taken to have one mean free path λ, which isn't calculated. Correlations that make electrons heavier are left out."], "structure": {"cell": {"a": 4.6, "c": 13.104}, "sites": [["Nb", "2a", 0, 0, 0], ["Nb", "4e", 0, 0, 0.2469], ["Nb", "8g", 0, 0.5, 0.1221], ["Ru", "2b", 0, 0, 0.5]], "relaxed_in": "r²SCAN", "starting_structure": "a calculated one from the Alexandria database"}, "values": {"plasma_frequency_eV": 6.43, "rms_fermi_velocity_1e5_m_per_s": 5.86, "resistivity_times_mean_free_path_1e-16_ohm_m2": 7.53, "lowest_plasma_frequency_eV": 5.31, "highest_plasma_frequency_eV": 6.92, "resistivity_times_mean_free_path_along_best_axis_1e-16_ohm_m2": 6.5, "resistivity_times_mean_free_path_along_worst_axis_1e-16_ohm_m2": 11.0}, "ground_state": {"method": "r²SCAN", "program": "dft", "energy_above_hull_meV_per_atom": 0, "magnetic_order": "none"}, "notes_on_the_results": {"notes": ["The plasma frequency is 6.92 eV in the ab plane and 5.31 along c, with a root mean square of 6.43.", "The resistivity times λ is 6.50 × 10⁻¹⁶ Ω m² in the ab plane and 11.0 along c, with a harmonic mean of 7.53."]}, "run_times": {"this_property": ["r²SCAN single point with band energies, 2 runs (8 atoms, 288 k-points): 10 s (bands at 60 k-points) and 14 s (bands at 153 k-points) on 4 vCPUs (AMD EPYC).", "r²SCAN single point with band energies, 5 runs (8 atoms, 288 k-points): from 7 s (bands at 320 k-points) to 13 s (bands at 851 k-points) on 16 vCPUs (AMD EPYC), summing to 48 s.", "BoltzTraP2, band interpolation and Boltzmann transport, 4 runs (8 atoms, 8 bands): from 9 s (60 irreducible k-points) to 12 s (851 irreducible k-points) on 4 vCPUs (AMD EPYC), summing to 40 s.", "Together these used 17 vCPU-minutes."]}}